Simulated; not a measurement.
{"molecule": "Hf(NMe2)2(OEt)", "what": "The cross section and rate for the ionisation of bis(dimethylamido)(ethoxo)hafnium by electrons, with its polarisability, in the gas", "formula": "C6H17HfN2O", "ligands": {"NMe2": "dimethylamido", "OEt": "ethoxo"}, "about": "Each species is calculated as one molecule in vacuum, in its lowest form found. Molecules are chosen to fill series, and some have never been made.", "series": ["The ions of Hf(NMe2)2X, in the gas", "The ions of Hf(NMe2)ₙ(OEt), in the gas", "The ions of Hf(NMe2)₃₋ₙ(OEt)ₙ, in the gas"], "method": {"structure": "The lowest form found of the neutral, a doublet, from starts that the learned potential OrbMol-v2 proposed. It was relaxed in ωB97X-D3(BJ), in PySCF.", "cross_section": "The binary-encounter-Bethe (BEB) model of Kim and Rudd (Phys. Rev. A 50, 3954), a formula with no fitted constant, on the binding and kinetic energies of Hartree–Fock orbitals from PySCF 2.15.1. Those are in def2-TZVP. The level with the largest share (100%) of the orbital that ωB97X-D3(BJ)'s ion lacks is moved to ωB97M-V's vertical ionisation energy, as is any that lies above that, and the others keep Hartree–Fock's energies, which are often too deep. The rates depend strongly on those levels, so they're rougher than the peak. It's the total over all the ions that a collision gives, but leaves out excitation followed by autoionisation. Orbitals of like energies are listed together. Atoms beyond Ne have that basis uncontracted, and SBKJC core potentials, after Huo and Kim (Chem. Phys. Lett. 319, 576). Ionisation from those cores is left out.", "on_G₀W₀'s_levels": "The same sum, on ωB97X-D3(BJ)'s orbitals in that basis, with their binding energies from PySCF's G₀W₀ (density-fitted, by analytic continuation), and with no level moved. Each estimates a band of the photoelectron spectrum, without spin–orbit coupling, though beyond about 20 eV a real band often breaks up into satellites. Levels that DFT puts deeper than 40 eV only keep DFT's energies, and are marked so. A level's make-up is Löwdin's, in the free atoms' orbitals. Each spin has levels of its own, which only roughly stand for the ion's multiplets.", "dipole_and_polarisability": "ωB97M-V without its VV10 term, in PySCF, with all electrons in x2c-TZVPPall and diffuse functions. The polarisability is the electronic part alone, from the dipole in small static fields."}, "checks_against_measurements": ["On 1 measured peak cross section of a transition metal's compound, BEB on Hartree–Fock's levels is off by 0.30 Å² (2.0%), but that is too few to judge. BEB on G₀W₀'s levels is off by 9.7%.", "The rates, and the cross sections away from the peak, aren't checked.", "On 23 measured first photoelectron bands of transition metals' compounds (mostly closed shells), G₀W₀ is off by a mean of 0.25 eV (2.6%) and at most 0.7 eV, which passes the limit of 5% that was set beforehand. Their deeper levels aren't checked.", "On 16 measured polarisabilities (of hydrides, halides, three metallocenes and OsO4), ωB97M-V is off by a mean of 0.31 Å³ (3.6%), which passes the limit of 6% that was set beforehand, as do its trends. It had no case like this one, so this counts as unchecked."], "vertical_ionisation_energy_eV": {"ωB97M-V": 5.66, "PBE0-D3(BJ)": 5.68, "r²SCAN-D4": 5.75, "B2GP-PLYP-D3(BJ)": 5.59}, "Hartree–Fock_orbitals_[binding_eV,kinetic_eV,electrons]": [[6.5, 22.2, 1, "moved to the ionisation energy"], [8.9, 37.8, 1], [9.2, 38.8, 2], [9.5, 39.3, 1], [11.4, 51.5, 2], [11.7, 46.4, 2], [12.5, 41.8, 4], [13.6, 34.4, 2], [13.9, 34.1, 2], [14.3, 32.8, 4], [14.5, 27.3, 4], [15.7, 42.6, 2], [16.1, 34.3, 4], [16.6, 25.9, 4], [16.6, 29.5, 2], [17.0, 36.5, 2], [17.3, 29.0, 2], [17.4, 33.4, 2], [22.3, 39.9, 6], [25.6, 36.7, 4], [27.1, 40.2, 2], [31.7, 47.0, 4], [35.2, 69.7, 2], [42.8, 44.4, 1], [44.2, 42.8, 5], [80.3, 33.0, 2], [306.0, 436.0, 12], [422.3, 601.9, 4], [558.5, 794.4, 2]], "BEB_cross_section_Å²": {"8 eV": 0.759, "10 eV": 1.52, "12 eV": 2.57, "15 eV": 4.83, "20 eV": 10.3, "30 eV": 18.5, "50 eV": 25.4, "70 eV": 27.0, "100 eV": 26.4, "200 eV": 21.1, "500 eV": 12.4, "1000 eV": 7.56}, "its_peak": {"eV": 75, "Å²": 27.1}, "BEB_rate_coefficient_for_Maxwellian_electrons_m³_per_s": {"kT = 2 eV": {"value": 2.1e-15, "with_the_methods'_highest_and_lowest_ionisation_energies": [2e-15, 2.2e-15]}, "kT = 3 eV": {"value": 9.4e-15, "with_the_methods'_highest_and_lowest_ionisation_energies": [9.1e-15, 9.7e-15]}, "kT = 5 eV": {"value": 4.4e-14, "with_the_methods'_highest_and_lowest_ionisation_energies": [4.3e-14, 4.4e-14]}, "kT = 10 eV": {"value": 2e-13, "with_the_methods'_highest_and_lowest_ionisation_energies": [1.9e-13, 2e-13]}}, "on_G₀W₀'s_levels": {"G₀W₀_levels_[binding_eV,kinetic_eV,electrons,make-up]": [[5.7, 22.4, 1, "61% Hf 5d, 36% Hf 6s"], [8.1, 40.1, 2, "70% N 2p"], [8.4, 39.1, 2, "62% N 2p"], [10.1, 55.1, 2, "50% O 2p"], [10.4, 49.3, 2, "57% O 2p, 21% H 1s"], [11.3, 43.1, 4, "37% N 2p, 22% C 2p"], [12.8, 34.9, 2, "52% C 2p, 32% H 1s"], [13.1, 34.1, 4, "48% C 2p, 34% H 1s"], [13.5, 32.2, 2, "51% C 2p, 36% H 1s"], [13.7, 28.0, 4, "59% C 2p, 38% H 1s"], [14.3, 42.3, 2, "54% C 2p, 29% O 2p"], [14.9, 35.1, 4, "48% C 2p, 27% N 2p"], [15.3, 26.2, 4, "52% C 2p, 26% H 1s"], [15.3, 29.8, 2, "50% C 2p, 25% H 1s"], [15.6, 38.1, 2, "42% C 2p, 24% O 2p"], [15.9, 32.1, 2, "43% C 2p, 20% H 1s"], [16.0, 28.2, 2, "58% C 2p, 24% H 1s"], [19.7, 41.0, 4, "32% H 1s, 22% C 2p"], [20.1, 41.4, 2, "30% H 1s, 30% C 2s"], [22.7, 37.8, 4, "48% C 2s, 32% H 1s"], [23.8, 41.8, 2, "50% C 2s, 26% H 1s"], [26.9, 47.6, 4, "41% N 2s, 28% C 2s"], [29.8, 69.7, 2, "60% O 2s"], [39.0, 43.2, 3, "98% Hf 5p"], [40.1, 42.7, 3, "94% Hf 5p", "DFT's"], [72.0, 33.5, 2, "97% Hf 5s", "DFT's"], [280.0, 435.5, 12, "99% C 1s", "DFT's"], [391.3, 601.4, 4, "100% N 1s", "DFT's"], [522.3, 793.8, 2, "100% O 1s", "DFT's"]], "BEB_cross_section_Å²": {"8 eV": 0.723, "10 eV": 1.87, "12 eV": 3.41, "15 eV": 6.45, "20 eV": 13.1, "30 eV": 22.4, "50 eV": 29.7, "70 eV": 31.1, "100 eV": 30.1, "200 eV": 23.8, "500 eV": 13.9, "1000 eV": 8.41}, "its_peak": {"eV": 72, "Å²": 31.1}, "BEB_rate_coefficient_for_Maxwellian_electrons_m³_per_s": {"kT = 2 eV": 2.5e-15, "kT = 3 eV": 1.2e-14, "kT = 5 eV": 5.5e-14, "kT = 10 eV": 2.4e-13}, "agreement": "Its first level, at 5.71 eV, is 1% above ωB97M-V's vertical ionisation energy. Its peak is 15% above that on Hartree–Fock's levels, and its rate at kT = 3 eV is 25% above theirs."}, "in_ωB97M-V": {"dipole_moment_D": 0.4, "mean_polarisability_Å³": 23.3}, "atoms_in_ωB97X-D3(BJ)_Å": "Hf 0.000 0.000 0.000; C 0.078 1.858 -2.584; N 0.231 1.670 -1.157; C 0.599 2.901 -0.478; H -0.210 0.916 -3.076; H 1.018 2.207 -3.056; H -0.707 2.605 -2.817; H -0.166 3.691 -0.611; H 0.708 2.731 0.608; H 1.563 3.304 -0.845; C -0.561 -2.132 -2.212; N -0.471 -1.815 -0.801; C -0.758 -2.961 0.043; H -0.325 -1.249 -2.829; H 0.151 -2.931 -2.500; H -1.576 -2.473 -2.495; H -0.678 -2.687 1.108; H -0.052 -3.795 -0.141; H -1.782 -3.349 -0.125; C 0.556 1.870 3.518; C 0.199 0.408 3.291; O 0.089 0.101 1.929; H 1.521 2.112 3.045; H -0.216 2.529 3.089; H 0.636 2.090 4.595; H -0.759 0.172 3.791; H 0.968 -0.243 3.745", "run_times": ["ωB97X-D3(BJ) relaxations of a neutral species, with its vibrations, and its single points in four functionals and with spin–orbit coupling, and its ions at that structure, its Hartree–Fock orbitals and its dipole in small fields, in PySCF (27 atoms): 2,962 s on 16 vCPUs (Intel Xeon).", "ωB97X-D3(BJ) single points of a neutral and its cation, with the neutral's Hartree–Fock orbitals and G0W0 levels, in PySCF (27 atoms): 595 s on 16 vCPUs (AMD EPYC)."]}